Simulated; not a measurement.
{"formula": "Sr2CoCuSn4", "space_group": "Amm2", "property": "orbital make-up of the electronic states", "method": {"name": "r²SCAN, with Löwdin's projections of the states", "program": "our DFT code", "known_error": "In our tests on 61 crystals, our DFT code and VASP agreed within 0.05 eV on a centre and 1 point on a share nine times in ten, but another choice of orbitals often changes a share by 10 to 60% of itself, and typically moves a centre by 0.1 eV, or by 0.3 for an early metal's d and 0.7 for a metal's p."}, "notes": ["Our DFT code projects the states on free atoms' orbitals, made orthogonal by Löwdin's method, and our own script averages over energy, so counts and shares are approximate.", "A shell's centre is the mean energy of the middle 80% of its filled states, over all its element's atoms, and its marks are the means around their 10% and 90% points. Its count includes its share of the bonds, so a formally empty shell has one too.", "Energies are from the Fermi level, and states are counted down to −12 eV, or −17 for Sn 5s and Sn 5p. A shell may have gaps between its marks, so its centre is a mean and needn't be a level. Weight in a distant band can pull a mark far out, and the centre too.", "Densities of states are of both spins, and are converged to about 5%, except beside narrow peaks and in dips. Those at the Fermi level are averaged over about 0.1 eV, so beside a steep edge they take in its tail.", "The rest of the states lies in shells that aren't named, such as most elements' outer s, or in no orbital, as between the atoms. Most metals' empty p shells aren't projected on, so their neighbours' counts and shares take in part of that weight.", "The empty d shell of Sr is projected on for the shares, and not for the counts.", "The d shell of Sr is wide enough to take in part of the neighbours' states, so its weight at the Fermi level can be too high.", "These states are calculated without spin–orbit coupling, which would split Sn 5p.", "The remaining notes are on the crystal's structure and ground state.", "r²SCAN puts the magnetic metals Cr, Fe and Co too low in energy beside many of their compounds, so one that has been made can seem unstable, most of all where that element is among its competing phases.", "r²SCAN can give a metal moments that are too large, or that the real one lacks, and can choose the wrong order."], "values": {"filled_shells": {"Co 3d": {"electrons_per_atom": 7.9, "centre_eV": -1.9, "lower_mark_eV": -3.3, "upper_mark_eV": -0.6}, "Cu 3d": {"electrons_per_atom": 9.8, "centre_eV": -3.27, "lower_mark_eV": -3.8, "upper_mark_eV": -2.5}, "Sn 5s": {"electrons_per_atom": 1.5, "centre_eV": -7.43, "lower_mark_eV": -9.5, "upper_mark_eV": -3.0}, "Sn 5p": {"electrons_per_atom": 3.2, "centre_eV": -2.53, "lower_mark_eV": -6.2, "upper_mark_eV": -0.6}}, "states_at_the_fermi_level_per_eV_per_atom": 0.4, "mean_states_per_eV_per_atom_in_ranges_from_the_fermi_level": {"−1.5 to 0 eV": 0.7, "−0.3 to 0 eV": 0.37, "0 to 0.3 eV": 0.37, "0 to 1.5 eV": 0.35}, "shares_at_the_fermi_level_percent": {"Sn 5p": 42, "Sr 4d": 23, "Co 3d": 20, "Sn 5s": 5, "Cu 3d": 4, "the rest": 6}, "states_at_the_fermi_level_per_eV_per_atom_of_its_element": {"Sr 4d": 0.37, "Co 3d": 0.63, "Cu 3d": 0.14, "Sn 5s": 0.042, "Sn 5p": 0.34}}, "structure": {"cell": {"a": 4.537, "b": 4.625, "c": 19.245}, "sites": [["Sr", "2a", 0, 0, 0], ["Sr", "2b", 0.5, 0, 0.2174], ["Co", "2a", 0, 0, 0.7882], ["Cu", "2b", 0.5, 0, 0.4328], ["Sn", "2a", 0, 0, 0.3579], ["Sn", "2a", 0, 0, 0.6545], ["Sn", "2b", 0.5, 0, 0.5661], ["Sn", "2b", 0.5, 0, 0.8574]], "relaxed_in": "r²SCAN", "starting_structure": "a calculated one from the Open Quantum Materials Database"}, "ground_state": {"method": "r²SCAN", "program": "our DFT code", "energy_above_hull_meV_per_atom": 56, "magnetic_order": "antiferromagnetic"}, "notes_on_the_results": {"notes": ["Within 1.5 eV of the Fermi level the density of states, per eV and atom and averaged over about 0.1 eV, is highest (0.92) at −0.90 eV. Within 1.5 eV of the Fermi level it is lowest (0.23) at +0.35 eV."]}, "run_times": {"this_property": ["Our DFT code, r²SCAN single point with density of states, 2 runs (16 atoms, 144 k-points, 847-point k-mesh for the density of states, spin-polarised): 4.6 to 4.7 min each on 16 vCPUs (AMD EPYC).", "Of these, the runs added for the analysis of the shells (methods run: r²SCAN) used 74 vCPU-minutes.", "Of these, the runs added for the analysis of the Fermi level (methods run: r²SCAN) used 75 vCPU-minutes.", "A calculation may also rest on runs that weren't added for it."]}}